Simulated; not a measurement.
{"series": "Loss of NCO from M(NCO)4 as a radical, in the gas", "what_changes": "the central atom, M", "about": "These values are gathered from the members' own records, and the series may have further members that aren't given here. A pair of members is compared in the methods that have both. The methods disagree on it if two put it in opposite orders, each by more than any stated margin, and it's otherwise too close to tell if one is within that margin. Signs are counted likewise. A percentage is null where the mean size is within the margin. Agreement between methods doesn't show that they're right.", "quantities": [{"quantity": "the reaction's enthalpy at 298 K, in kJ/mol", "methods_and_checks": [{"for": ["Ti(NCO)4", "Zr(NCO)4", "Hf(NCO)4", "V(NCO)4"], "about": "Single points, in Gaussian bases, on PBE0-D3(BJ) structures, with shared vibrational and spin–orbit terms. CCSD(T) is in a triple-zeta basis, with MP2's correction to quadruple zeta. A member may never have been made. The check that follows covers only the members that are marked as within it. On 30 measured transition metals' bond enthalpies (nearly all to F, Cl or methyl, and none of them to Zr or Hf), ωB97M-V is off by a mean of 18 kJ/mol (4.8%), and passes the marks that were set beforehand."}, {"for": ["Si(NCO)4", "Ge(NCO)4", "Sn(NCO)4"], "about": "Single points, in Gaussian bases, on PBE0-D3(BJ) structures, with shared vibrational and spin–orbit terms. CCSD(T) is in a triple-zeta basis, with MP2's correction to quadruple zeta. A member may never have been made. The check that follows covers only the members that are marked as within it. On 36 measured main-group bond enthalpies (nearly all to H, halogens or alkyls, and none of them to Ga or In), ωB97M-V is off by a mean of 10 kJ/mol (3.1%), and passes the marks that were set beforehand."}], "members": [{"member": "Ti(NCO)4", "note": "ωB97M-V's reaction energy is 30 kJ/mol below CCSD(T)'s 417 (both electronic), so the main value is unsure.", "ωB97M-V": 377.0, "PBE0-D3(BJ)": 397.9, "r²SCAN-D4": 420.9, "ωB97M(2)": 404.6, "CCSD(T)": 407.3}, {"member": "Zr(NCO)4", "ωB97M-V": 493.7, "PBE0-D3(BJ)": 494.4, "r²SCAN-D4": 490.0, "ωB97M(2)": 500.2, "CCSD(T)": 497.1}, {"member": "Hf(NCO)4", "ωB97M-V": 525.4, "PBE0-D3(BJ)": 522.3, "r²SCAN-D4": 517.4, "ωB97M(2)": 532.1, "CCSD(T)": 530.9}, {"member": "V(NCO)4", "note": "ωB97M-V's reaction energy is 31 kJ/mol below CCSD(T)'s 338 (both electronic), so the main value is unsure. The DFT code warned of V(NCO)3 in CCSD(T) (reference not lowest), so that method's value is less sure.", "ωB97M-V": 297.6, "PBE0-D3(BJ)": 320.6, "r²SCAN-D4": 353.0, "ωB97M(2)": 336.3, "CCSD(T)": 328.3}, {"member": "Si(NCO)4", "ωB97M-V": 521.1, "PBE0-D3(BJ)": 502.1, "r²SCAN-D4": 490.8, "ωB97M(2)": 523.2, "CCSD(T)": 517.1}, {"member": "Ge(NCO)4", "ωB97M-V": 397.0, "PBE0-D3(BJ)": 390.0, "r²SCAN-D4": 374.6, "ωB97M(2)": 410.7, "CCSD(T)": 409.5}, {"member": "Sn(NCO)4", "ωB97M-V": 347.1, "PBE0-D3(BJ)": 338.0, "r²SCAN-D4": 321.3, "ωB97M(2)": 358.3, "CCSD(T)": 354.4}], "agreement": {"margin": 4.0, "all methods": {"on_each_member's_sign": {"agree": 7, "disagree": 0}, "on_each_pair's_order": {"agree": 18, "disagree": 2, "too_close_to_tell": 1}}, "PBE0-D3(BJ) against ωB97M-V": {"on_each_member's_sign": {"agree": 7, "disagree": 0}, "on_each_pair's_order": {"agree": 20, "disagree": 1}, "mean_difference": 0.914, "mean_absolute_difference_as_percent_of_the_mean_size": 2.8, "mean_absolute_difference_in_changes_between_members_as_percent_of_their_mean_size": 16.9}, "r²SCAN-D4 against ωB97M-V": {"on_each_member's_sign": {"agree": 7, "disagree": 0}, "on_each_pair's_order": {"agree": 18, "disagree": 2, "too_close_to_tell": 1}, "mean_difference": 1.3, "mean_absolute_difference_as_percent_of_the_mean_size": 6.4, "mean_absolute_difference_in_changes_between_members_as_percent_of_their_mean_size": 36.2}, "ωB97M(2) against ωB97M-V": {"on_each_member's_sign": {"agree": 7, "disagree": 0}, "on_each_pair's_order": {"agree": 21, "disagree": 0}, "mean_difference": 15.2, "mean_absolute_difference_as_percent_of_the_mean_size": 3.6, "mean_absolute_difference_in_changes_between_members_as_percent_of_their_mean_size": 13.8}, "CCSD(T) against ωB97M-V": {"on_each_member's_sign": {"agree": 7, "disagree": 0}, "on_each_pair's_order": {"agree": 20, "disagree": 0, "too_close_to_tell": 1}, "mean_difference": 12.2, "mean_absolute_difference_as_percent_of_the_mean_size": 3.2, "mean_absolute_difference_in_changes_between_members_as_percent_of_their_mean_size": 14.4}}}, {"quantity": "the length of the bond that breaks, in Å", "methods_and_checks": ["Relaxed in PBE0-D3(BJ), in the DFT code. On 33 measured gas-phase bond lengths, PBE0-D3(BJ) is off by a mean of 0.009 Å (0.5%), and passes the marks that were set beforehand."], "members": [{"member": "Ti(NCO)4", "PBE0-D3(BJ)": 1.866}, {"member": "Zr(NCO)4", "PBE0-D3(BJ)": 2.021}, {"member": "Hf(NCO)4", "PBE0-D3(BJ)": 2.006}, {"member": "V(NCO)4", "PBE0-D3(BJ)": 1.822}, {"member": "Si(NCO)4", "PBE0-D3(BJ)": 1.684}, {"member": "Ge(NCO)4", "PBE0-D3(BJ)": 1.796}, {"member": "Sn(NCO)4", "PBE0-D3(BJ)": 1.988}]}]}